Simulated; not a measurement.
{"formula": "KInSe2", "space_group": "C2/c", "property": "an insulator's band gap by Slater's half-occupation idea, a semilocal stand-in for GW", "method": {"name": "the DFT-1/2 method, starting from the crystal as relaxed in r²SCAN+rVV10", "program": "VASP 6.6.1; Quantum ESPRESSO 7.5 for the free atoms' tabulated potentials", "run_in": "PBEsol-1/2", "in_general": "Ferreira, Marques and Teles's method (2008) adds to PBEsol the change in an atom's potential on losing half an electron, cut off to give the widest gap. It is self-consistent, without spin–orbit coupling. Against Tran and Blaha's measured gaps (2017), ours average 0.3 eV too wide for 32 semiconductors (at worst 1.0), and too narrow for five wide-gap oxides (0.5), seven wide-gap halides (1.0), and copper(I) oxide and halides (0.9). Quantum ESPRESSO's atomic code gives that change in the potential, and VASP the levels. Our own scripts trim the change, add it to the PAW data, choose the shells and radii, and find the band edges.", "caveats": ["Its base functional and its rule for d shells were kept here partly because the alternatives overshot measured gaps further, and this crystal may have been among those compared."]}, "structure": {"cell": {"a": 11.438, "b": 11.441, "c": 15.463, "beta": 98.7}, "sites": [["K", "8f", 0.0174, 0.1684, 0.3853], ["K", "8f", 0.232, 0.416, 0.1218], ["In", "8f", 0.1019, 0.1977, 0.6515], ["In", "8f", 0.146, 0.4461, 0.8425], ["Se", "4e", 0, 0.4131, 0.25], ["Se", "4e", 0, 0.9402, 0.25], ["Se", "8f", 0.0587, 0.3107, 0.9495], ["Se", "8f", 0.1989, 0.0599, 0.5505], ["Se", "8f", 0.238, 0.1737, 0.2596]], "relaxed_in": "r²SCAN+rVV10", "starting_structure": "a measured one from the Crystallography Open Database"}, "values": {"band_gap_in_PBEsol-1/2_in_eV": 2.69, "excess_of_the_least_direct_gap_over_the_band_gap_in_PBEsol-1/2_in_eV": 0}, "notes_on_the_results": {"notes": ["Band gap in PBEsol-1/2, by VASP, on the structure that r²SCAN+rVV10 gave: 2.69 eV, direct, at Γ.", "In plain PBEsol, the valence top's projection on the atoms' orbitals is 93% Se p. Half an electron was taken from Se 4p.", "The radius was scanned on a coarser k-mesh, where plain PBEsol gives a gap of 1.49 eV. With Se 4p's potential cut off at 1.66, 1.94 and 2.27 Å, the gap is 2.37, 2.66 and 2.63 eV, so 2.07 Å was taken, at the peak of a curve through those.", "With the correction, the projection is 95% Se p at the valence top, and 40% In s, 26% Se p, 19% Se s and 12% K s at the conduction bottom.", "Band gap in r²SCAN+rVV10 itself, by our DFT code in the ground state: 2.06 eV, direct, at Γ."]}, "run_times": {"this_calculation": ["VASP, PBEsol-1/2 ground state and band-edge search, with the coarser runs that choose the correction (32 atoms, 12 k-points): 40 min on 16 vCPUs (AMD EPYC)."]}}